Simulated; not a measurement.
{"formula": "Sr3CaIr8", "space_group": "R3m", "property": "relaxed structure and formation energy", "method": {"name": "r²SCAN", "program": "dft", "known_error": "On alloys and other crystals with few anions or none in our tests, it missed measured formation enthalpies by 0.05 eV per atom and volumes by 1.5% on average. Its competing phases and elements may have used any of our builds. Put on one zero, their energies agreed within 0.13 meV per atom in nine of ten, but about one magnetic run in fifty ended in another state."}, "notes": ["The values with spin–orbit coupling rest on a further run, with no atom moved and the spins started along c. All the others leave it out.", "The hull is built from a list of measured and predicted phases of these elements, in the same method. Most of those were relaxed by a learned potential and then loosely by DFT, which in a few left the potential's cell as it was.", "In our tests the cohesive energies of 22 transition metals missed by 0.4 eV per atom on average, and a compound carries its elements' errors in proportion.", "The states at the Fermi level are averaged over about 0.1 eV.", "A label such as Sr1 counts that element's sites, in the structure's order.", "The formation energy is relative to fcc Sr (ferromagnetic in r²SCAN, unlike the real metal; the moments lower that metal by about 8 meV per Sr atom), fcc Ca and fcc Ir."], "caution": "Some of these results are doubtful; see the notes after them.", "values": {"formation_energy_eV_per_atom": -0.37, "energy_above_hull_meV_per_atom": 50, "cohesive_energy_eV_per_atom": 5.74, "band_gap_eV": 0.0, "states_at_fermi_level_per_eV_per_atom": 0.64, "unenhanced_sommerfeld_coefficient_mJ_per_K2_per_mol_of_atoms": 1.52, "density_g_per_cm3": 13.6, "volume_Å3_per_atom": 18.72, "magnetic_order": "ferromagnetic", "kind_of_order_is_decided_in_this_method": false, "net_moment_μB_per_formula_unit": 1.85, "formation_energy_with_spin_orbit_eV_per_atom": -0.379, "band_gap_with_spin_orbit_eV": 0.0, "states_at_fermi_level_with_spin_orbit_per_eV_per_atom": 0.95, "dimensions_of_bonding": 3, "is_polar": true, "nearest_neighbours_Å": {"Ir–Ir": 2.68, "Ca–Ir": 3.14, "Sr–Ir": 3.14}, "neighbours": {"Sr1": "12 Ir (3 at 3.14, 6 at 3.16 and 3 at 3.18 Å), 3 Ca at 3.32 Å and 1 Sr at 3.32 Å", "Sr2": "12 Ir (3 at 3.17 and 9 at 3.20 Å) and 4 Sr at 3.32 Å", "Sr3": "12 Ir (3 at 3.18, 6 at 3.19 and 3 at 3.22 Å), 1 Ca at 3.31 Å and 3 Sr at 3.32 Å", "Ca": "12 Ir (3 at 3.14, 6 at 3.15 and 3 at 3.18 Å) and 4 Sr (1 at 3.31 and 3 at 3.32 Å)", "Ir1": "6 Ir (3 at 2.68 and 3 at 2.69 Å), 3 Ca at 3.18 Å and 3 Sr at 3.18 Å [icosahedron]", "Ir2": "6 Ir at 2.73 Å and 6 Sr (3 at 3.17 and 3 at 3.18 Å) [icosahedron]", "Ir3": "6 Ir (1 at 2.68, 2 at 2.69 and 3 at 2.73 Å), 4 Sr (1 at 3.14, 2 at 3.19 and 1 at 3.20 Å) and 2 Ca at 3.15 Å [icosahedron]", "Ir4": "6 Ir (3 at 2.69 and 3 at 2.73 Å), 1 Ca at 3.14 Å and 5 Sr (2 at 3.16, 2 at 3.20 and 1 at 3.22 Å) [icosahedron]"}, "lowest_mixture_of_other_formulas": [{"formula": "SrIr2", "space_group": "P4_132", "share_of_atoms": 0.75, "formation_energy_eV_per_atom": -0.379, "structure_is_from": "our own calculations"}, {"formula": "CaIr2", "space_group": "P6_3/mmc", "share_of_atoms": 0.25, "formation_energy_eV_per_atom": -0.545, "structure_is_by_analogy": true}], "energy_above_that_mixture_meV_per_atom": 50}, "structure": {"cell": {"a": 5.417, "c": 26.524}, "sites": [["Sr", "3a", 0, 0, 0], ["Sr", "3a", 0, 0, 0.1253], ["Sr", "3a", 0, 0, 0.5001], ["Ca", "3a", 0, 0, 0.6247], ["Ir", "3a", 0, 0, 0.3123], ["Ir", "3a", 0, 0, 0.8125], ["Ir", "9b", 0.1655, 0.8345, 0.8972], ["Ir", "9b", 0.1681, 0.8319, 0.3945]], "relaxed_in": "r²SCAN", "before_relaxation": {"source": "a calculated one from the Alexandria database", "space_group": "Cm", "cell": {"a": 9.444, "b": 5.487, "c": 9.402, "beta": 109.18}, "sites": [["Sr", "2a", 0, 0, 0], ["Sr", "2a", 0.1236, 0, 0.377], ["Sr", "2a", 0.4902, 0, 0.5014], ["Ca", "2a", 0.6161, 0, 0.8768], ["Ir", "2a", 0.0581, 0, 0.6853], ["Ir", "2a", 0.3104, 0, 0.9395], ["Ir", "2a", 0.5517, 0, 0.1863], ["Ir", "2a", 0.8093, 0, 0.4405], ["Ir", "4b", 0.3005, 0.2616, 0.6956], ["Ir", "4b", 0.3096, 0.2626, 0.185]]}}, "notes_on_the_results": {"notes": ["DFT reaches this structure both by itself and after a learned potential has taken the relaxation's first steps. No distortion of lower symmetry was looked for, except any that an order of spins or orbitals brings, so the crystal may be unstable against one.", "The crystal's relaxation began in space group Cm with 12 atoms in the primitive cell, and ended within 0.03 Å of the higher symmetry of space group R3m.", "No other structure of this formula was found to lie lower.", "The magnetic order is undecided, since the lowest states are too close to rank with confidence. DFT often gives a metal weak moments that the real one lacks, so this one's may not be real.", "Spin–orbit coupling's change in the states at the Fermi level is so large that it may come from a sharp peak in the density of states, and is then unreliable.", "Spin–orbit coupling takes its largest spin moment from 0.25 to 0.08 μB."]}, "run_times": {"relaxation_and_ground_state": ["The learned potential PET-MAD, first guess at the structure, which DFT may not use (12 atoms): 20 s on 4 vCPUs (AMD EPYC).", "r²SCAN single point, 3 runs (12 atoms): from 24 s (192 k-points, light settings) to 28 s (48 k-points, spin-polarised) on 4 vCPUs (AMD EPYC), summing to 77 s.", "r²SCAN single point, 6 runs (12 atoms, 192 k-points, spin-polarised, light settings): 17 to 27 s each on 16 vCPUs (AMD EPYC), summing to 2.0 min.", "r²SCAN relaxation, 5 runs (12 atoms): from 26 s (64 k-points, spin-polarised, 8 steps) to 76 s (196 k-points, spin-polarised, 8 steps) on 16 vCPUs, summing to 4.2 min.", "r²SCAN single point with band energies (12 atoms, 405 k-points, bands at 242 k-points, spin-polarised): 97 s on 16 vCPUs (AMD EPYC).", "r²SCAN single point with density of states (12 atoms, 81 k-points, 648-point k-mesh for the density of states, spin-polarised): 63 s on 16 vCPUs (AMD EPYC).", "r²SCAN+SOC single point with density of states (12 atoms, 81 k-points, 648-point k-mesh for the density of states): 2.7 min on 16 vCPUs (AMD EPYC).", "Together these used 3.2 vCPU-hours."]}}